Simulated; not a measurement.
{"material": "amorphous In₅₁Si₂₆Sn₂₃ oxide", "nominal_atomic_percent": {"In": 18.58, "O": 63.57, "Si": 9.47, "Sn": 8.38}, "how_its_cells_were_made": "The learned potential PET-MAD-S 1.6 cooled 6 melts of about 97 atoms (starting temperature 3400 to 4200 K) at 74 to 92 K/ps, with its pressure corrected to DFT's, to 45% of their starting temperature, and then to 300 K in a few ps. VASP, in r²SCAN+rVV10 without spin, then relaxed each glass's atoms and volume at 0 K. Springs kept the hot anions from pairing. So fast a quench leaves more disorder than a real glass has, and the composition may really crystallise or unmix.", "cell": "Number 2 of 6. One cell's values scatter about the glass's.", "atoms_in_the_cell": {"In": 18, "O": 63, "Si": 10, "Sn": 8}, "structure": {"method": "A learned potential's quench, last relaxed in r²SCAN+rVV10 by our DFT code.", "cubic_cell_side_angstrom": 10.856, "positions_angstrom": {"In": [[0.29, 9.05, 1.87], [5.47, 10.63, 5.78], [5.54, 8.94, 10.47], [0.64, 5.68, 2.47], [7.85, 7.42, 4.12], [10.26, 2.44, 3.58], [3.09, 2.92, 2.82], [2.35, 9.68, 10.23], [2.74, 6.48, 10.49], [2.65, 8.32, 7.64], [8.58, 10.53, 3.89], [7.13, 5.65, 9.76], [3.56, 1.23, 8.65], [0.23, 8.06, 4.92], [0.49, 1.47, 0.63], [10.4, 5.08, 6.32], [6.52, 2.51, 8.07], [4.64, 0.59, 1.47]], "O": [[8.13, 3.15, 0.85], [5.53, 4.7, 0.26], [5.11, 1.15, 7.22], [9.45, 9.4, 7.98], [9.05, 5.44, 10.86], [8.11, 1.01, 7.29], [10.25, 7.18, 6.68], [4.99, 8.69, 6.86], [0.93, 5.92, 4.85], [4.59, 9.28, 1.74], [7.35, 6.07, 2.69], [1.47, 9.23, 6.11], [8.17, 3.12, 3.82], [7.07, 1.21, 9.75], [6.19, 8.76, 4.46], [6.58, 1.13, 2.0], [3.01, 7.8, 3.51], [2.55, 4.97, 2.79], [0.85, 5.9, 0.4], [9.77, 1.04, 5.17], [9.45, 0.83, 2.29], [6.39, 3.44, 5.53], [5.85, 6.87, 8.65], [3.03, 4.53, 10.1], [3.22, 6.87, 6.18], [10.56, 1.85, 7.73], [7.62, 9.93, 0.18], [1.25, 10.49, 0.85], [4.36, 1.31, 3.44], [1.18, 2.18, 2.49], [1.07, 9.94, 3.75], [4.25, 6.76, 1.35], [9.13, 8.86, 4.95], [1.82, 1.78, 9.85], [10.58, 3.27, 10.66], [0.52, 3.29, 5.35], [9.75, 8.21, 0.32], [4.28, 10.76, 10.42], [7.51, 4.2, 8.43], [8.3, 8.87, 2.42], [6.93, 0.66, 4.68], [2.18, 8.16, 1.09], [10.62, 7.44, 2.98], [8.5, 5.48, 5.21], [4.79, 2.83, 9.28], [7.55, 7.82, 6.78], [3.75, 8.12, 9.64], [8.96, 3.31, 6.31], [2.54, 10.3, 8.28], [1.25, 7.63, 9.18], [9.64, 0.62, 10.35], [3.09, 3.47, 5.03], [0.18, 4.95, 8.35], [5.17, 3.75, 2.92], [6.64, 9.41, 8.65], [7.03, 7.5, 0.29], [2.0, 1.04, 5.41], [10.09, 4.2, 2.23], [2.26, 2.82, 7.41], [3.88, 2.57, 0.86], [4.84, 6.06, 4.23], [3.64, 9.92, 4.96], [8.85, 6.97, 8.79]], "Si": [[9.44, 4.04, 0.72], [8.2, 8.52, 0.85], [7.89, 3.96, 5.22], [4.32, 3.67, 10.58], [2.03, 10.32, 5.0], [6.26, 8.1, 7.74], [1.92, 2.6, 5.84], [3.53, 8.08, 2.01], [9.05, 7.93, 7.47], [9.42, 1.73, 6.62]], "Sn": [[4.47, 7.96, 4.93], [0.79, 3.11, 8.85], [5.58, 5.52, 2.23], [8.32, 10.68, 8.98], [10.47, 6.6, 9.87], [2.92, 5.47, 4.72], [8.07, 1.18, 0.69], [6.22, 2.27, 3.71]]}}, "density": {"method": "The volume that VASP's r²SCAN+rVV10 gave after the learned potential's quench.", "known_error": "It was 4% from the measured density (root mean square) in 45 oxide glasses and dense films.", "g_per_cm3": 5.59}, "thermal_conductivity": {"method": "Calculated by the harmonic theory of Allen and Feldman, in r²SCAN+rVV10 without spin, by our plane-wave PAW DFT code. That relaxed the cell's atoms again at its volume, to 0.003 eV/Å, and found its force constants by perturbation theory, at 500 eV and Γ. They were interpolated to 4×4×4 wavevectors, with the long-ranged forces of the Born charges. A mode's diffusivity sums its couplings to the others by the heat flux, and we gave that sum's delta function a Gaussian's standard deviation of 1.2 meV, which is four spacings of the lower half of the modes. The modes have Bose–Einstein statistics, and the structure is frozen at every temperature. Anharmonicity, the long free paths of sound waves, any electrons' heat and a film's interfaces are left out.", "known_error": "It usually reads low, and it failed its check on films. For about 55 bulk oxide glasses at room temperature, it gave a median 0.8 of the measured value, and 0.65 to 1.1 for eight in ten. About a quarter of those were measured as diffusivities, which we multiplied by our own heat capacities. For 19 oxide and nitride films the median was 0.8 too, but that range was 0.5 to 1.6, and it predicted the changes between one laboratory's films no better than assuming none. In–Zn and In–Ga–Zn oxides read 0.45 to 0.75, and no oxide of Hf or Zr could be checked. Other temperatures are nearly unchecked, and the cold values can be much lower still, as Si₃N₄'s was at 100 K.", "at_300_k_w_per_m_k": 0.634, "along_x_y_and_z_at_300_k_w_per_m_k": [0.576, 0.676, 0.649], "by_temperature_w_per_m_k": {"100 K": 0.365, "150 K": 0.474, "200 K": 0.547, "250 K": 0.598, "300 K": 0.634, "400 K": 0.679, "500 K": 0.705, "600 K": 0.721}}, "dielectric_response": {"method": "Perturbation theory in r²SCAN+rVV10 by our DFT code, on a shifted 2×2×2 mesh, with the ions' part from the harmonic modes at Γ. One soft mode can dominate that part in a cell.", "known_error": "These weren't themselves checked against measurements. In 356 oxide cells both constants were a median 2% above those of a method in VASP, whose static constant erred by about 25% against measured oxides. That one was 1.6 to 1.8 times too high for five of nine films with much La or Zr, and only 0.4 to 0.6 of the four highest measured constants, those of Nb₂O₅, SrTa₂O₆, LaLuO₃ and a bismuth borate.", "electronic_dielectric_constant": 3.67, "static_dielectric_constant": 11.3, "mean_born_charges_e": {"In": 3.27, "O": -1.96, "Si": 3.3, "Sn": 3.92}}, "run_times": ["r²SCAN+rVV10 relaxation, perturbation theory with a field and Allen–Feldman sums in our DFT code (99 atoms): 508 s on 16 vCPUs (AMD EPYC)."]}